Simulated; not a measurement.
{"formula": "MgCd2ZnTe4", "space_group": "I-4", "property": "point defect", "of": {"defect": "Mg on Zn's site"}, "method": {"name": "DD-RSH-CAM supercell at one k-point, with the atoms held where r²SCAN+rVV10 left them after a search in PBEsol, and corrected for its size", "program": "VASP 6.6.1, with our DFT code for the band gap and the permittivities, and pydefect 0.10.1 for the correction", "known_error": "This sort of defect wasn't checked systematically, but donors' levels deeper than 0.1 eV were 0.4 eV from measured ones on average, and anion vacancies' 0.2 eV."}, "notes": ["Charges from +2 to −2 were calculated, in a supercell of 48 atoms whose images lie 11.9 Å apart. There, at one mean-value k-point, away from Γ, VASP relaxed 13 defect structures with PBEsol, and then, with r²SCAN+rVV10, the best at each charge that the defect held. A relaxation stops, often at its first step in the second functional, once it is predicted to gain under 4 meV more in the first or 8 meV in the second, and that gain is counted. One that runs out of steps may have up to 50 meV left. The size correction (after Kumagai and Oba) uses a static permittivity of 9.5 to 9.6 by axis.", "An electron that might trap itself beside it wasn't sought. Only the nearest neighbours are listed, so longer bonds may be left out.", "The remaining notes are on the crystal's structure and ground state.", "The gap in r²SCAN+rVV10 is typically 20 to 30% too narrow, by our tests.", "With spin–orbit coupling a gap in r²SCAN+rVV10 is usually too narrow, so it needn't be nearer the real one than the gap without."], "values": {"host_band_gap_eV": 2.62, "stable_charges": [0], "transition_levels": []}, "structure": {"cell": {"a": 6.387, "c": 12.766}, "sites": [["Mg", "2a", 0, 0, 0], ["Cd", "2b", 0, 0, 0.5], ["Cd", "2c", 0, 0.5, 0.25], ["Zn", "2d", 0, 0.5, 0.75], ["Te", "8g", 0.2345, 0.2593, 0.8711]], "relaxed_in": "r²SCAN+rVV10", "starting_structure": "a calculated one from the Open Quantum Materials Database"}, "ground_state": {"method": "r²SCAN+rVV10", "program": "our DFT code", "energy_above_hull_meV_per_atom": 8, "magnetic_order": "none"}, "notes_on_the_results": {"notes": ["VASP then ran DD-RSH-CAM on one of the defect's structures and on the perfect cell, with the atoms held. Those are the states that were stable in r²SCAN or might become so, and the hybrid hasn't tested any other charge. The valence-band top is the perfect cell's highest level, moved by r²SCAN's step from its k-point to the true top, and the gap of 2.6 eV is DD-RSH-CAM's by our DFT code. These values leave out spin–orbit coupling, which narrows the ground state's gap by 0.26 eV. DD-RSH-CAM's share of exact exchange falls from 100% at short range to 15% at long range, which is the inverse of the crystal's electronic permittivity, and is half way between at 0.4 Å.", "The defect is neutral at every Fermi level, with no level found in the gap. No positive state was found to be stable in the gap. No negative state was found to be stable in the gap.", "Counting from the valence-band top, the study from r²SCAN+rVV10's energies, in HSE06's gap of 2.1 eV, has no level in the gap.", "At a charge of 0, it has 4 Te at 2.77 Å, where Zn had 4 Te at 2.64 Å."]}, "run_times": {"this_property": ["Our DFT code, r²SCAN DFPT permittivity and Born charges with their ground state (8 atoms, 75 k-points, 7×7×7 k-mesh for the density and further k-points of its own for the field's response): 54 s on 16 vCPUs (AMD EPYC).", "Our DFT code, RPA@r²SCAN dielectric matrix at one q-point with its ground state (8 atoms, 4 k-points, 1,086 empty bands, 150 eV screening cutoff): 30 s on 16 vCPUs (AMD EPYC).", "Our DFT code, DD-RSH-CAM single point (8 atoms, 32 k-points): 46 s on 16 vCPUs (AMD EPYC).", "Our DFT code, DD-RSH-CAM's screened stand-in single point with band energies (8 atoms, 32 k-points, bands at 1 k-point): 54 s on 16 vCPUs (AMD EPYC).", "Our DFT code, r²SCAN single point, 2 runs (8 atoms): 14 s (128 k-points) and 20 s (32 k-points) on 4 vCPUs.", "Our DFT code, r²SCAN single point with band energies (8 atoms, 32 k-points, bands at 49 k-points): 5 s on 16 vCPUs (AMD EPYC).", "Our DFT code, r²SCAN single point with band energies, 2 runs (8 atoms): 6 s (75 k-points, bands at 4 k-points) and 12 s (32 k-points, bands at 13 k-points) on 4 vCPUs.", "Our DFT code, HSE06 single point with band energies (8 atoms, 32 k-points, bands at 1 k-point): 43 s on 16 vCPUs (Intel Xeon).", "Our DFT code, r²SCAN DFPT Γ-point phonons, permittivity and Born charges with their ground state (8 atoms, 75 k-points, 7×7×7 k-mesh for the density and further k-points of its own for the field's response): 3.4 min on 4 vCPUs (Intel Xeon 6975P-C).", "pydefect, finite-size charge corrections, 12 runs: 2 to 3 s each on 4 vCPUs (Intel Xeon), summing to 27 s.", "Its runs, timed or not, include those on the perfect crystal, and the semilocal search for the defect's structures."]}}